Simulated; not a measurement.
{"formula": "Ca3HgF8", "space_group": "Pm-3m", "property": "band gap", "method": {"name": "HSE06, without phonons or spin–orbit coupling, but for the values that name the coupling", "program": "dft"}, "notes": ["The change that spin–orbit coupling makes to the gap is from HSE06 made self-consistent with it."], "values": {"band_gap_eV": 5.34, "gap_type": "indirect", "valence_top_at": "X", "conduction_bottom_at": "Γ", "least_direct_gap_eV": 5.61, "least_direct_gap_at": "Γ", "band_gap_with_spin_orbit_eV": 5.23, "least_direct_gap_with_spin_orbit_eV": 5.34}, "structure": {"cell": {"a": 5.472}, "sites": [["Ca", "3c", 0, 0.5, 0.5], ["Hg", "1a", 0, 0, 0], ["F", "8g", 0.2532, 0.2532, 0.2532]], "relaxed_in": "r²SCAN", "starting_structure": "a calculated one from the Alexandria database"}, "ground_state": {"method": "r²SCAN", "program": "dft", "energy_above_hull_meV_per_atom": 2, "band_gap_eV": 3.92, "band_gap_with_spin_orbit_eV": 3.8, "magnetic_order": "none"}, "notes_on_the_results": {"on_the_method": {"known_error": "In our tests on ten ionic halides to which it gave 4 to 6 eV, HSE06 was 1.1 to 2.6 eV narrower than the measured band gap."}}, "run_times": {"this_property": ["HSE06 single point (12 atoms, 32 k-points): 15 s on 16 vCPUs (Intel Xeon).", "HSE06 single point with band energies (12 atoms, 3×3×3 k-mesh, bands at 1 k-point): 9 s on 16 vCPUs (AMD EPYC).", "HSE06+SOC single point with band energies (12 atoms, 3×3×3 k-mesh, bands at 1 k-point): 49 s on 16 vCPUs (Intel Xeon).", "Together these used 19 vCPU-minutes."]}}